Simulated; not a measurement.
{"formula": "C2H6MgO6", "space_group": "Pbca", "property": "band gap under pressure", "method": {"name": "r²SCAN+rVV10, from cells of slightly less and more volume with the shape and atoms relaxed, at 0 K", "program": "dft", "known_error": "In our tests of r²SCAN on nine mostly stiff crystals without moments, the gap's dE/d ln V was on average 1.0 eV from the measured one and its dE/dP 7 meV per GPa, though a soft crystal's error per GPa can be many times that."}, "notes": ["Its molecules, chains or layers are only weakly bound to one another, so the modulus, and any slope per GPa, is rough.", "The remaining notes are on the crystal's structure and ground state.", "The gap in r²SCAN+rVV10 is typically 20 to 30% too narrow, by our tests."], "values": {"gap_slope_with_pressure_meV_per_GPa": -29.7, "gap_slope_with_log_volume_eV": 1.1, "least_direct_gap_slope_with_log_volume_eV": 1.1, "hydrostatic_bulk_modulus_GPa": 37.0}, "structure": {"cell": {"a": 7.104, "b": 8.652, "c": 8.446}, "sites": [["Mg", "4a", 0, 0, 0], ["H", "8c", 0.0829, 0.1703, 0.314], ["H", "8c", 0.1409, 0.0054, 0.6218], ["H", "8c", 0.1506, 0.6179, 0.9834], ["C", "8c", 0.0206, 0.2414, 0.7358], ["O", "8c", 0.0191, 0.1032, 0.7826], ["O", "8c", 0.0429, 0.7167, 0.3963], ["O", "8c", 0.2158, 0.5297, 0.032]], "relaxed_in": "r²SCAN+rVV10", "starting_structure": "a calculated one from the Materials Project"}, "ground_state": {"method": "r²SCAN+rVV10", "program": "dft", "energy_above_hull_meV_per_atom": 76, "band_gap_eV": 5.53, "magnetic_order": "none"}, "notes_on_the_results": {"notes": ["With 2% less and more volume (steps of 0.02 in ln V), and the shape and atoms relaxed, the pressure changes by +0.79 and −0.69 GPa, which is a bulk modulus of 37.0 GPa. Each 1% of volume changes a by 0.76%, b by 0.13% and c by 0.11%.", "The r²SCAN+rVV10 gap changes by −23 meV when squeezed and by +21 meV when stretched, so dE/d ln V is 1.10 eV and dE/dP is −29.7 meV per GPa.", "The gap stays direct, so the least direct gap has nearly the same slope."]}, "run_times": {"this_property": ["r²SCAN+rVV10 relaxation in a fixed cell, 8 runs (60 atoms, 72 k-points): from 24 s (1 step) to 67 s (6 steps) on 16 vCPUs (Intel Xeon), summing to 5.7 min.", "r²SCAN+rVV10 single point with band energies, 3 runs (60 atoms): from 11 s (24 k-points, bands at 46 k-points) to 20 s (16 k-points, bands at 39 k-points) on 16 vCPUs, summing to 48 s.", "Together these used 1.7 vCPU-hours."]}}